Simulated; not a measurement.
{"formula": "Zr2CrFe3", "space_group": "P6_3/mmc", "property": "magnetocrystalline anisotropy and orbital moments", "method": {"name": "r²SCAN with spin–orbit coupling, in the projected form, by second variation, summed by tetrahedra, without the spins' canting", "program": "dft", "known_error": "On 20 ferromagnetic metals in our tests, given their measured structures and orders, it had the measured easy direction for 16 and the anisotropy constant within a factor of two for 10, but another order can reverse its sign. r²SCAN has no unique form for spins that can tilt. On 60 random magnets with small cells, in the DFT code but with smearing, older PAW data and coarser k-meshes, the spin–orbit part in its multicollinear form, which we trust less, differed from the projected form's by a median of 21%, and had the other sign for 6."}, "notes": ["The anisotropy is for 0 K, and includes the dipolar energy. We haven't tested the orbital moments against measurements.", "The remaining notes are on the crystal's structure and ground state.", "r²SCAN puts the magnetic metals Cr, Fe and Co too low in energy beside many of their compounds, so one that has been made can seem unstable, most of all where that element is among its competing phases.", "r²SCAN can give a metal moments that are too large, or that the real one lacks, and can choose the wrong order."], "caution": "The crystal's structure or ground state is in some doubt; see the notes after the results.", "values": {"anisotropy_constant_MJ_per_m3": 1.09, "anisotropy_energy_meV_per_magnetic_atom": 0.15, "easy_axis": "c", "direction_is_clear_of_the_k_point_error": true, "orbital_moments_μB": {"spins along c": {"Zr": -0.009, "Cr": -0.035, "Fe": 0.047}, "spins along a": {"Zr": -0.005, "Cr": -0.026, "Fe": 0.042}}}, "structure": {"cell": {"a": 5.013, "c": 8.284}, "sites": [["Zr", "4f", "1/3", "2/3", 0.0638], ["Cr", "2a", 0, 0, 0], ["Fe", "6h", 0.8308, 0.6616, 0.25]], "relaxed_in": "r²SCAN", "starting_structure": "a calculated one from the Materials Project"}, "ground_state": {"method": "r²SCAN", "program": "dft", "energy_above_hull_meV_per_atom": 91, "magnetic_order": "antiferromagnetic"}, "notes_on_the_results": {"notes": ["In the calculated order, spins are parallel out to 2.47 Å, and opposed in half of the Cr–Fe pairs at 2.54 Å and in none of the Fe–Fe pairs at 2.54 Å. The real crystal's pattern can be another.", "Spin–orbit coupling is added to the collinear state by second variation. In r²SCAN the spin moments within atomic spheres are Zr ±0.34 and ±0.05; Cr ±2.27; Fe ±2.38 μB. The magnetic atoms are taken to be those of Cr and Fe.", "The easy axis is c. Spins at right angles to it, along a, cost 0.154 meV per magnetic atom more, so K = 1.09 MJ/m³, to within about 0.03 from the k-points and how they are summed.", "In meV per magnetic atom, the energy along a less that along c is made of +0.220 from spin–orbit coupling in second variation with smearing, +0.000 from removing the smearing and −0.066 from the dipolar fields between the atoms (without a sample's shape). Half the change in each element's spin–orbit energy is Zr +0.060, Cr −0.009, Fe +0.165. That splits what two elements cause together equally between them, and would add up to the first part if second order were exact.", "Orbital moments are means over a site's atoms, projected on orthogonalised (Löwdin) atomic orbitals, in second variation, and positive where parallel to the atom's spin.", "The dipolar part is summed over the spin density of the run without spin–orbit coupling. It leaves out each atom's field on itself, taking an atom to be all the points that lie nearest to it. With touching spheres as the atoms, it would be −0.067 meV per magnetic atom, in place of −0.066.", "In its projected form, r²SCAN sees the spin density only along the direction that is being tested, so a tilt of the spins away from that direction has no exchange field. Symmetry lets the spins cant when they lie along some of these directions. The projected form leaves out the energy of that canting, which can exceed the whole anisotropy, and reverse its sign.", "The finest k-mesh has 2,560 points. The directions' energies are summed on it by tetrahedra, which have no smearing but converge more slowly with the k-mesh. The density, the spin and orbital moments and the elements' shares have a Gaussian smearing of 0.1 eV. The PAW data and the cutoff, of 561 eV, are the defaults of the DFT code.", "The remaining notes are on the crystal's structure and ground state.", "Another structure of this formula, one from the Materials Project in space group Amm2, lies 33 meV per atom below the crystal.", "In its magnetic order, a distortion shifts atoms by up to 0.02 Å, which is averaged out in the structure that is given."]}, "run_times": {"this_property": ["r²SCAN single point (12 atoms, 320 k-points, spin-polarised): 2.9 min on 4 vCPUs (Intel Xeon).", "NumPy and SciPy, dipolar sum over the spin density: 8 s on 4 vCPUs (Intel Xeon).", "r²SCAN single point with force-theorem magnetic anisotropy, continued from the converged state (12 atoms, 320 k-points, 2,560-point k-mesh for the non-self-consistent bands, spin-polarised): 11 min on 4 vCPUs (Intel Xeon).", "Together these used 55 vCPU-minutes."]}}